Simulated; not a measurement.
{"formula": "YAgIn", "space_group": "P-6m2", "property": "Bader charges", "method": {"name": "r²SCAN, with Bader's analysis of the density", "program": "our DFT code", "known_error": "In our tests on over 100 crystals, our DFT code's and VASP's mean charges of an element differed by 0.01 e in the median, and by about 0.3 e at most, in perchlorates, where our DFT code's match a calculation with all the electrons."}, "notes": ["A Bader charge is not an oxidation state: in a salt it's usually smaller, and in an alloy it also counts how the atoms share the space.", "Our own script averages the atoms' charges, and gives any maximum of the density on a bond between two like atoms of a non-metal or metalloid to those atoms.", "Electrons between the atoms, as in an electride, count as an atom's unless the density has a maximum there."], "values": {"mean_charges_e": {"Y": 1.63, "Ag": -0.93, "In": -0.7}, "mean_basin_volumes_Å3": {"Y": 17.2, "Ag": 25.8, "In": 27.6}}, "structure": {"cell": {"a": 4.799, "c": 3.545}, "sites": [["Y", "1a", 0, 0, 0], ["Ag", "1d", "1/3", "2/3", 0.5], ["In", "1f", "2/3", "1/3", 0.5]], "relaxed_in": "r²SCAN", "starting_structure": "a calculated one from the Alexandria database"}, "ground_state": {"method": "r²SCAN", "program": "our DFT code", "energy_above_hull_meV_per_atom": 12, "magnetic_order": "none"}, "notes_on_the_results": {"notes": ["The remaining notes are on the crystal's structure and ground state.", "The crystal lies 12 meV per atom above another structure of this formula, one built by analogy with a form of YAuIn, in space group P-62m."]}, "run_times": {"this_property": ["Our DFT code, r²SCAN single point with Bader charges (3 atoms, 3,724 k-points): 28 s on 4 vCPUs (Intel Xeon)."]}}